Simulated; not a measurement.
{"film": "amorphous In–Ga–Zn oxide (In:Ga:Zn = 4:2:3)", "defect": "one N in place of an O", "series": "N atoms in place of O in amorphous In–Ga–Zn oxide (In:Ga:Zn = 4:2:3), from site to site", "method": "Plane-wave PAW DFT in our DFT code, at the one k-point (¼, ¼, ¼) and at the film's own fixed lattice. r²SCAN found the structures, with the middle of a smooth cutoff at 330 eV in the searches and then at 540 eV. HSE06, DD-PBE0 and HISS are single points at those structures, at 510 eV. DD-PBE0 has 1/ε∞ = 0.267 of exact exchange, by the film's calculated ε∞, and HISS is a double range-separated hybrid. An even number of electrons was relaxed without spin, and then tested for a lower magnetic state in r²SCAN, but not in the hybrids. \"HSE06, relaxed\" is no single point, but has each structure converged again in HSE06. At each charge DFT relaxed starting structures about the site. Where a first round of those gave a form of the wanted sort, with an even number of electrons, a learned potential proposed more. The lowest form of that sort was taken, which needn't be the lowest in the cell. Where hops were searched, it then settled, step by step, into any lower minimum that it reaches with its charge kept, either over less than 0.2 eV or, if that minimum is no hop away, by a way no higher than its lowest hop. The film wasn't annealed about it. At −1 it's the ion N³⁻ at the chosen O's site, or within 2.5 Å of it. At 0 that N has one hole, and at +1 it's bonded to a neighbouring O, wherever the two then lie. A lone N with two holes, or one that is bonded to several O, wasn't searched. A single hole counts as trapped if two atoms have at least 0.45 of its spin in r²SCAN, by Hirshfeld's moments. r²SCAN tends to spread a hole, and to distort the film too little about it. It may find none where a hybrid would, and the hybrids' single points may bind one too weakly. That, or a missed form, would make the correlation energy U too low. A formation energy has the Fermi level at the same method's conduction edge, counts N from ½N₂ and O from ½O₂ at rest, and has Kumagai and Oba's correction for a charge's images. A level (q/q′) is the Fermi level at which those charges' lowest forms tie. Unless they say otherwise, levels are counted from the same method's conduction edge in the perfect cell, with its atoms at rest, so a positive one is in the band. The valence edge is that cell's highest filled level, and a level under it means that the holes would rather be in the band. Two charges' forms may lie at different places, and what is calculated from both then includes the energy of that move. The edges are from a 2×2×2 mesh through Γ. Electrons that spread over more than a quarter of the atoms are the band's, and give no value. Atoms' charges and spins, lengths and harmonic wavenumbers are r²SCAN's, the last with all but the defect's own atoms held. A free energy adds the ideal gases, those atoms' modes and an O₂'s spin states, less the chosen O's three modes for each O of the film that those atoms include or replace, and no other change in the film's vibrations or edges. To see whether the glass itself had relaxed, each of r²SCAN's forms was undone and relaxed, which can miss a gain. A form one hop away wasn't, and may include one. It's the end of a hop that was recorded, and others may end lower. In, Ga and Zn count as bonded to O, F or N within 2.65, 2.35 and 2.5 Å, and to Cl within 0.35 more. Two anions are bonded within 2.1 Å, or 2.3 with Cl. A metal's count of O leaves out an added O₂. Its bond to O is broken or made if it passes that length by 0.15 Å on both sides. Coordinates are in Å from the middle of the defect's anions, or from the O that has most of a lone hole, as are a form's distances to the chosen site and to other forms. The film's change leaves out any atom that is added or taken out, with its bonds.", "film's_making": "The film is modelled by 6 cubic, periodic and stoichiometric cells of 168 atoms, with no surface and no hydrogen of their own. A learned potential cooled each from a melt, at 10 K/ps from 1,900 to 700 K, at no pressure. 2 more of this film's cells were dropped for beginning to crystallise. r²SCAN relaxed the cells to zero pressure, though a cube keeps a shear stress of about 1 GPa, and aged them: it put a vacancy (neutral, and +2) or a proton at each O, or a hydride beside each metal atom, relaxed, undid that and relaxed again, and kept any form that was over 0.04 eV lower with no O–O or metal–metal bond. A wider search can still find lower ones. A sputtered or ALD film isn't made so, and its structure may differ.", "known_errors": "At 30 sites of ten such defects in three compositions, r²SCAN's search was repeated with up to twice the starts and other random shakes. Of their 55 forms, 51 kept their energy within 0.05 eV. The other four differed by 0.3 to 0.5 eV (20 to 35% of r²SCAN's mean gap), two each way, so a search can miss a lower form. In cells four times as large, relaxed again in r²SCAN at the lower cutoff and with no new search, 55 formation energies moved by 0.13 eV, and 39 levels by 0.12 (root mean squares; both about 9% of that gap). Those of charged added O, of two holes and of two trapped electrons moved by up to 0.5. At the same structures, 16 r²SCAN levels differed in VASP by 0.04 eV, and 47 formation energies by 0.08 (root mean squares; 3 and 6% of that gap). From each method's conduction edge, 27 two-electron levels of added O, and of N, F or Cl in an O's place, lay on average 0.60 eV higher in r²SCAN than in the RPA with G₀W₀'s edge, and 0.42 higher in HSE06 (20 and 14% of G₀W₀'s gap). DD-PBE0's and HISS's differed from the RPA's by 2 and 4% of it (root mean squares).", "lab_check": "No energy or level of this defect in an amorphous film was compared with a measurement, so those and their trends with composition are unchecked. In crystals, the enthalpies of making Zn₃N₂, GaN and InN from their metals' oxides and N₂, with O₂ given off, were compared with measured ones, at 298 K and with r²SCAN's harmonic modes. HSE06's were 8% too low (0.39 eV for each N; a root mean square), which misses our bar of 0.2 eV, DD-PBE0's 8%, r²SCAN's 6% and HISS's 3%. HSE06's changes between metals were off by 22% of the measured changes, within our bar of 50%. In crystalline ZnO, the (0/−1) level's depth under the conduction edge was compared with a measured optical threshold. HSE06's was 45% too shallow (0.95 eV), which misses our bar of 0.3 eV, r²SCAN's 72%, DD-PBE0's 30% and HISS's 27%, though a threshold can overstate a level's depth. There HSE06 puts most of the neutral form's hole on N, as is observed. The level's change between oxides is unchecked. HSE06's gap of amorphous InGaZnO₄ is 21% under measured ones, and DD-PBE0's and HISS's are 8 to 9% over.", "cell": {"atoms": "In32 Ga16 Zn24 O96", "side_Å": 13.0, "film's_density_g/cm³": 6.04}, "site": "cell 3, site 76 (In2Zn), an O that was chosen at random, apart from its cell's others", "that_O_in_the_perfect_film": {"its_metals_(and_how_many_O_each_has)": "Zn at 1.90 Å (4 O), In at 2.05 Å (4 O), In at 2.19 Å (6 O)", "Bader_charge_e": -1.28, "electron's_potential_energy_over_the_mean_at_O_eV": -0.08, "atoms_within_3.5_Å_of_it_xyz": "O 0.00 0.00 0.00; Zn 1.18 -0.51 1.40; In 1.02 1.46 -1.03; In -1.41 -1.25 -1.12; In -2.38 1.58 0.21; O -2.45 0.49 -1.46; O -0.73 2.75 0.67; O -0.14 -2.88 -1.03; O -2.33 -1.84 0.84; O 0.10 -1.99 2.36; O 1.59 0.94 2.71; O -2.29 0.87 2.20; O 2.58 2.08 0.26; In -1.70 -1.06 2.72; O 2.76 -1.56 1.33; O 0.00 2.31 -2.56"}, "cell's_gap_eV": {"r²SCAN": 1.14, "HSE06": 2.24, "DD-PBE0": 3.1, "HISS": 3.12, "HSE06, relaxed": 2.34}, "calculated_static_permittivity_in_the_correction": 13.1, "charges": [{"charge": "+1", "starting_structures": "33, of which 1 shared their charge with a band, or had no bond to hold it", "it_is": "N bonded to an O", "bonds": ["O–N at 1.503 Å"], "its_anions": [{"atom": "O", "its_metals_(and_how_many_O_each_has)": "In at 2.21 Å (6 O), In at 2.34 Å (6 O), In at 2.49 Å (5 O)", "Bader_charge_e": -0.88}, {"atom": "N", "its_metals_(and_how_many_O_each_has)": "Zn at 1.92 Å (3 O), In at 2.11 Å (3 O), In at 2.25 Å (5 O)", "Bader_charge_e": -0.84}], "from_the_chosen_site_Å": 0.88, "film's_change": {"furthest_move": "O by 2.13 Å", "move_over_0.5_Å": "4 O, 1 In and 1 Zn", "bonds_broken": "1 In–O, 2 Ga–O and 2 Zn–O", "bonds_made": "2 In–O and 2 Zn–O"}, "atoms_within_3.5_Å_xyz": "O -0.50 0.30 0.47; N 0.50 -0.30 -0.47; Zn 1.80 -0.96 0.78; In 1.50 1.14 -1.64; In -0.80 -1.58 -1.80; In 0.18 1.70 2.04; In -1.24 -1.31 2.00; O -1.88 -2.13 0.11; O -1.90 0.13 -2.13; In -2.85 0.38 -0.36; O 0.54 -2.39 1.75; O 0.87 2.88 0.39; O 2.16 0.47 2.12; O -2.87 -0.02 1.66; O 0.02 -0.05 3.43", "its_own_atoms'_wavenumbers_cm⁻¹": [788, 630, 564, 412, 350, 293], "highest_filled_Kohn–Sham_level,_where_it's_over_the_valence_edge_and_lies_at_the_defect,_from_the_conduction_edge_eV": {"HSE06": -2.02, "DD-PBE0": -2.86, "HISS": -2.85, "HSE06, relaxed": -1.97}, "formation_energy_eV": {"r²SCAN": 4.79, "HSE06": 4.99, "DD-PBE0": 5.4, "HISS": 5.71, "HSE06, relaxed": 5.01}, "of_which_the_images'_correction_in_r²SCAN_eV": 0.07, "to_add_for_a_free_energy_eV": {"against": "1 bar of N₂ and 0.2 bar of O₂"}}, {"charge": "0", "starting_structures": "7, of which 1 shared their charge with a band, or had no bond to hold it", "its_anions": [{"atom": "N", "its_metals_(and_how_many_O_each_has)": "Zn at 1.90 Å (3 O), In at 2.09 Å (3 O), In at 2.22 Å (5 O)", "Bader_charge_e": -1.13, "spin": 0.76}], "atoms_with_at_least_0.1_of_the_hole's_spin": [{"atom": "N", "its_metals_(and_how_many_O_each_has)": "Zn at 1.90 Å (3 O), In at 2.09 Å (3 O), In at 2.22 Å (5 O)", "Bader_charge_e": -1.13, "spin": 0.76, "is_the_defect's_own_atom": true}], "from_the_chosen_site_Å": 0.18, "film's_change": {"furthest_move": "In by 0.12 Å"}, "atoms_within_3.5_Å_xyz": "N 0.00 0.00 0.00; Zn 1.12 -0.39 1.48; In 0.98 1.51 -1.05; In -1.57 -1.14 -1.07; O -0.27 -2.77 -0.97; O -2.58 0.63 -1.40; O -0.85 2.83 0.73; In -2.54 1.73 0.26; O 0.01 -1.88 2.45; O -2.44 -1.76 0.91; O 1.51 1.06 2.79; O 2.51 2.21 0.28; O 2.71 -1.41 1.45; O -2.40 0.98 2.24; In -1.79 -0.95 2.77; In 0.43 -3.30 0.99", "formation_energy_eV": {"r²SCAN": 4.49, "HSE06": 4.57, "DD-PBE0": 4.57, "HISS": 4.64, "HSE06, relaxed": 4.56}}, {"charge": "−1", "starting_structures": "25", "it_is": "a nitride ion", "its_anions": [{"atom": "N", "its_metals_(and_how_many_O_each_has)": "Zn at 1.90 Å (3 O), In at 2.07 Å (3 O), In at 2.17 Å (5 O), In at 2.43 Å (4 O)", "Bader_charge_e": -1.51}], "from_the_chosen_site_Å": 0.27, "film's_change": {"furthest_move": "O by 0.25 Å"}, "atoms_within_3.5_Å_xyz": "N 0.00 0.00 0.00; Zn 1.31 -0.61 1.24; In 1.25 1.15 -1.18; In -1.18 -1.36 -1.22; In -2.02 1.35 0.10; O -2.32 0.34 -1.62; O -0.62 2.74 0.73; O -2.15 -2.00 0.74; O -2.14 0.72 2.14; O 0.29 -2.17 2.30; In -1.49 -1.20 2.59; O 0.05 -3.04 -1.15; O 1.82 0.81 2.62; In -0.14 1.99 2.67; O 2.82 1.95 0.11; O 0.32 2.17 -2.71", "its_own_atoms'_wavenumbers_cm⁻¹": [620, 581, 367], "highest_filled_Kohn–Sham_level,_where_it's_over_the_valence_edge_and_lies_at_the_defect,_from_the_conduction_edge_eV": {"r²SCAN": -0.66, "HSE06": -1.53, "DD-PBE0": -2.36, "HISS": -2.27, "HSE06, relaxed": -1.61}, "formation_energy_eV": {"r²SCAN": 4.14, "HSE06": 3.91, "DD-PBE0": 3.56, "HISS": 3.71, "HSE06, relaxed": 3.88}, "of_which_the_images'_correction_in_r²SCAN_eV": 0.11, "to_add_for_a_free_energy_eV": {"against": "1 bar of N₂ and 0.2 bar of O₂"}}], "between_the_charges'_forms_in_r²SCAN_Å": {"+1 and 0": 1.0, "+1 and −1": 0.6, "0 and −1": 0.4}, "levels_from_the_conduction_edge_eV": {"(+1/−1)": {"r²SCAN": -0.33, "HSE06": -0.54, "DD-PBE0": -0.92, "HISS": -1.0, "HSE06, relaxed": -0.57}, "(+1/0)": {"r²SCAN": -0.3, "HSE06": -0.42, "DD-PBE0": -0.83, "HISS": -1.07, "HSE06, relaxed": -0.45}, "(0/−1)": {"r²SCAN": -0.35, "HSE06": -0.66, "DD-PBE0": -1.01, "HISS": -0.93, "HSE06, relaxed": -0.69}}, "those_levels_over_the_valence_edge_eV": {"(+1/−1)": {"r²SCAN": 0.81, "HSE06": 1.7, "DD-PBE0": 2.18, "HISS": 2.12, "HSE06, relaxed": 1.77}, "(+1/0)": {"r²SCAN": 0.84, "HSE06": 1.82, "DD-PBE0": 2.27, "HISS": 2.04, "HSE06, relaxed": 1.88}, "(0/−1)": {"r²SCAN": 0.79, "HSE06": 1.59, "DD-PBE0": 2.08, "HISS": 2.19, "HSE06, relaxed": 1.65}}, "correlation_energy_U,_the_second_electron's_level_less_the_first's_eV": {"r²SCAN": -0.05, "HSE06": -0.23, "DD-PBE0": -0.18, "HISS": 0.14, "HSE06, relaxed": -0.23}, "stablest_of_these_charges_at_the_conduction_edge,_before_any_hop": {"r²SCAN": "−1", "HSE06": "−1", "DD-PBE0": "−1", "HISS": "−1", "HSE06, relaxed": "−1"}, "those_methods_agree_on_it": true, "note_on_the_runs": "A run of rough relaxations has up to four, with the time of all and the steps of the longest.", "run_times": ["rough r²SCAN relaxations of a search, in our DFT code, 32 runs (168 atoms): 94 to 2,845 s each on 4 vCPUs (AMD EPYC, Intel Xeon).", "relaxations with a learned potential, and not DFT, 2 runs (168 atoms): 6 to 7 s each on one shared H100.", "r²SCAN relaxation and single point, in our DFT code, 5 runs (168 atoms): 156 to 265 s each on 8 vCPUs (AMD EPYC).", "single points in HSE06, DD-PBE0, HISS, with the search for lower states, in our DFT code, 3 runs (168 atoms): 40 to 112 s each on one H100.", "HSE06 relaxation and single point, in our DFT code, 3 runs (168 atoms): 24 to 64 s each on one H100.", "r²SCAN force constants by finite differences, in our DFT code, 3 runs (168 atoms): 276 to 727 s each on 8 vCPUs (AMD EPYC, Intel Xeon).", "the molecule N₂ in each method, with its modes, in our DFT code (2 atoms): 489 s on 8 vCPUs (Intel Xeon).", "the molecule O₂ in each method, in our DFT code (2 atoms): 291 s on 8 vCPUs (AMD EPYC).", "rough r²SCAN relaxations of a search, in our DFT code (168 atoms): 65 s on 8 vCPUs (AMD EPYC).", "single points in HSE06, DD-PBE0, HISS, with the search for lower states, in our DFT code (168 atoms): 39 s on one H200.", "HSE06 relaxation and single point, in our DFT code (168 atoms): 22 s on one H200.", "single points in r²SCAN, HSE06, DD-PBE0, HISS, with the search for lower states, in our DFT code (168 atoms): 120 s on one H200.", "single points in HSE06, with the search for lower states, in our DFT code (168 atoms): 36 s on one H200."]}